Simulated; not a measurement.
{"material": "amorphous SiO₂/largely crystalline HfO₂ with an oxide layer of 75% Nb and 25% Mo", "family": "dipole layers between amorphous silica and largely crystalline hafnia", "design": {"dopant": "Mo", "codopant": "Nb", "share": 75}, "added_cations_1e14_per_cm2": {"Mo": 1.81, "Nb": 5.44}, "method": "Learned potentials made this structure. NEP89 quenched the two films, and PET-MAD relaxed them, and then, with every mass set to 25 u, melted the middle of the stack at 5000 K, held it at 3200 K for 4.5 ps, cooled it to 1400 K in 9 ps and then to 100 K, and relaxed it. r²SCAN at 500 eV (PAW, Γ point, dipole correction) then relaxed it for up to 12 steps, towards 0.12 eV/Å. Atoms tagged 0 stayed where the potentials put them, and those tagged 2 moved as one body. The undoped stacks' and crystalline oxides' values were calculated beforehand in the DFT code, with the same PAW files. A threshold shift is the vacuum step of a blank, which is the same stack with a layer of HfO₂, less this stack's.", "check_against_measurements": "This method missed its check: for six elements, differences between mean shifts were 0.32 V off, where 0.25 was allowed and predicting no change gives 0.44. That supports a large change's direction, and not its size. The other quantities are unchecked. No measured shift was compared for Mo. No measured shift was compared for Nb.", "limits": "There is no silicon channel, gate metal or fixed charge, and the layer was put at the interface by hand. The potentials have no explicit long-range electrostatics. PET-MAD's energies favour large dipoles more than r²SCAN's do, so it probably exaggerates differences between layers. The slab's free faces can set its gap. The melt's height is fixed by an assumed volume for each oxide, which the added thickness mostly repeats.", "note": "This is one small glass. Its step scatters from glass to glass by 0.6 to 1.2 V, depending on the layer, so only the mean of many is a prediction. A state's shares are as the DFT code divides it among the atoms, and another division would give other shares.", "zero_of_the_shifts": "The blank only adds HfO₂ to HfO₂, which should shift nothing, yet its vacuum step lies 0.26 ± 0.05 V from that of the stack with no layer, for an unknown cause. So the zero of these shifts is unsure by about that much, and those from the blank were mostly more negative than the measured ones. This layer's mean shift is negative from the blank and positive from the stack with no layer, so the calculation doesn't show which way it moves a threshold.", "threshold_shift_of_all_cells_V": {"mean": -0.178, "standard_error": 0.065, "cells": 124, "mean_from_the_stack_with_no_layer": 0.084}, "r2SCAN": {"vacuum_step_hafnia_less_silica_eV": -1.259, "slab_gap_eV": 3.228, "highest_filled_state_shares": {"O": 0.94, "Si": 0.0, "Hf": 0.05, "Nb": 0.01, "Mo": 0.0}, "lowest_empty_state_shares": {"O": 0.33, "Si": 0.01, "Hf": 0.03, "Nb": 0.58, "Mo": 0.05}, "threshold_shift_V": -0.416, "largest_force_left_eV_per_angstrom": 0.093, "dopants": {"Mo": {"effective_coordination_number": 3.88, "oxygen_bond_angstrom": 1.763, "share_of_its_oxygens_on_Si": 0.12, "share_of_its_oxygens_on_Hf": 0.5}, "Nb": {"effective_coordination_number": 4.35, "oxygen_bond_angstrom": 1.902, "share_of_its_oxygens_on_Si": 0.15, "share_of_its_oxygens_on_Hf": 0.65}}, "Si_O_Si_bridges": 42, "oxygens_on_one_Si": 12, "O_O_bonds": 0}, "structure_from_the_learned_potentials": {"cell_angstrom": [10.5, 10.5, 30.0], "elements": "O O O Si O O O Si Si Si O O O O Si O O O O O O O O O O Si Si O O O Si Si O Si O O Si O O O Si Si Si O Si O O Si O O O O O O O O Si O Si O O Si Si O Si O Si Si O Si O O O Hf O O Hf O O Hf O O O Hf O O Hf Hf Hf O O Hf Hf O O O Hf Hf O O O O O O O Hf O Hf Hf Hf O O O O O O O Hf O O Hf O O Hf O Hf O O O Hf Hf O Hf O O O O O O O O Hf Hf O O O O O O O Nb O Nb O Mo Nb O O O O O Mo O O O O Nb O Nb Nb O O O", "tags": "10011101101011011000001010011010111000100000101001110010001011000011011122122111111212222111221121222212211112121222111122112111111121211222212111111111111111111111111111111", "positions_angstrom": [[8.888, 8.37, 13.068], [8.244, 7.063, 5.125], [1.873, 1.411, 6.944], [9.921, 2.956, 19.93], [4.852, 8.037, 10.334], [2.696, 6.319, 10.029], [1.326, 9.439, 7.213], [6.852, 5.526, 10.775], [9.539, 2.533, 9.53], [7.905, 9.722, 8.421], [6.715, 1.72, 12.242], [9.821, 8.393, 6.403], [4.517, 8.878, 14.713], [0.531, 1.558, 13.438], [4.308, 3.884, 6.334], [2.168, 1.137, 11.4], [5.764, 2.911, 9.913], [9.495, 9.501, 8.75], [7.973, 9.884, 5.21], [5.726, 4.216, 5.61], [7.394, 2.097, 5.478], [3.8, 10.243, 7.439], [6.449, 9.061, 12.218], [7.485, 3.846, 7.527], [7.404, 5.851, 9.29], [7.238, 3.66, 5.914], [0.405, 1.994, 6.694], [10.388, 1.888, 10.742], [7.371, 4.132, 11.416], [1.698, 5.361, 7.68], [5.754, 9.324, 10.756], [2.68, 9.256, 8.061], [3.396, 3.731, 10.546], [3.09, 10.27, 11.038], [8.081, 1.954, 9.948], [7.784, 0.582, 7.54], [1.443, 4.853, 6.15], [3.001, 4.612, 5.639], [9.636, 7.582, 16.764], [8.394, 4.509, 5.135], [8.338, 4.94, 8.385], [3.43, 1.327, 7.334], [1.965, 6.646, 8.619], [0.536, 7.417, 8.676], [7.414, 7.862, 12.77], [4.382, 4.26, 7.937], [9.373, 4.15, 9.385], [0.031, 8.687, 7.806], [7.431, 8.528, 7.382], [2.459, 9.696, 9.641], [4.69, 0.06, 10.836], [0.092, 9.972, 11.968], [0.649, 3.451, 6.057], [0.347, 5.81, 5.346], [6.939, 9.667, 9.707], [4.195, 2.248, 6.246], [9.213, 5.822, 5.662], [9.158, 5.789, 7.288], [6.979, 2.629, 10.915], [9.852, 1.128, 5.814], [7.421, 6.702, 11.686], [0.564, 1.009, 11.893], [8.248, 0.815, 5.986], [3.086, 7.684, 8.001], [8.273, 8.459, 5.967], [10.147, 2.132, 8.089], [4.093, 6.66, 10.809], [4.356, 3.32, 9.293], [3.798, 1.894, 8.806], [10.421, 8.845, 13.158], [5.574, 3.523, 14.273], [6.799, 7.212, 14.146], [9.23, 1.252, 22.599], [5.306, 10.088, 23.3], [1.764, 6.665, 21.099], [4.032, 2.946, 24.497], [5.505, 6.409, 22.987], [0.986, 2.786, 16.132], [9.588, 8.036, 22.126], [3.408, 5.405, 20.588], [10.108, 7.609, 19.642], [8.83, 4.199, 22.22], [5.297, 5.845, 20.786], [2.925, 7.971, 24.244], [8.205, 9.958, 19.101], [1.138, 4.622, 22.804], [5.399, 2.876, 22.957], [7.859, 1.209, 24.135], [0.468, 6.618, 22.787], [7.515, 2.409, 16.864], [2.917, 9.81, 20.184], [4.021, 0.739, 16.931], [2.685, 4.624, 24.107], [3.486, 9.926, 24.692], [5.496, 2.371, 20.817], [7.379, 6.896, 21.892], [0.067, 2.82, 23.064], [9.937, 0.386, 18.792], [6.105, 8.357, 23.789], [6.954, 6.196, 24.484], [3.892, 4.529, 22.461], [6.42, 4.594, 22.58], [6.686, 3.988, 19.044], [8.819, 9.73, 24.097], [1.231, 8.566, 23.334], [6.961, 0.666, 20.466], [0.195, 10.024, 20.554], [2.898, 7.848, 13.64], [9.926, 6.032, 18.353], [8.08, 7.83, 23.658], [3.521, 7.32, 19.268], [9.228, 2.879, 24.617], [5.212, 0.552, 18.814], [1.554, 2.954, 24.669], [1.656, 6.38, 24.548], [1.209, 0.963, 23.129], [1.393, 7.295, 17.874], [8.244, 8.21, 20.326], [7.981, 6.422, 19.33], [3.696, 2.814, 16.429], [10.317, 10.059, 22.536], [3.959, 7.999, 22.586], [0.967, 4.842, 18.574], [7.422, 5.058, 20.672], [6.243, 0.266, 24.875], [3.282, 7.124, 17.029], [7.709, 9.697, 21.612], [0.203, 2.304, 18.624], [3.904, 6.354, 15.113], [1.532, 8.318, 19.74], [3.844, 1.376, 20.27], [2.315, 0.392, 15.787], [7.992, 4.522, 23.982], [2.963, 9.336, 12.331], [6.522, 1.147, 22.57], [2.036, 8.006, 15.614], [6.255, 8.326, 19.604], [6.753, 2.961, 24.465], [9.384, 6.255, 23.995], [3.909, 1.149, 22.621], [4.11, 6.237, 24.506], [2.1, 3.367, 17.933], [2.785, 1.345, 24.268], [0.473, 2.738, 21.096], [2.844, 1.468, 18.46], [10.051, 0.307, 16.646], [3.761, 6.638, 12.372], [5.171, 10.179, 21.037], [3.09, 4.155, 13.884], [0.978, 7.65, 13.092], [0.715, 1.185, 15.354], [3.176, 5.093, 17.158], [4.144, 4.449, 15.44], [3.925, 9.235, 17.53], [7.241, 4.017, 17.339], [2.68, 3.25, 12.23], [5.402, 0.903, 15.43], [1.076, 3.798, 12.099], [9.248, 4.408, 19.711], [3.177, 3.593, 19.794], [5.243, 5.528, 10.598], [5.928, 8.122, 15.513], [0.132, 9.558, 14.625], [5.892, 4.721, 16.389], [0.931, 9.621, 18.177], [5.464, 7.25, 16.994], [5.522, 1.786, 13.795], [8.672, 1.838, 19.969], [4.622, 9.026, 19.414], [0.463, 8.746, 16.496], [7.002, 9.326, 15.984], [8.736, 4.943, 17.015], [3.853, 1.737, 13.13]]}, "structure_after_r2SCAN": {"cell_angstrom": [10.5, 10.5, 30.0], "elements": "O O O Si O O O Si Si Si O O O O Si O O O O O O O O O O Si Si O O O Si Si O Si O O Si O O O Si Si Si O Si O O Si O O O O O O O O Si O Si O O Si Si O Si O Si Si O Si O O O Hf O O Hf O O Hf O O O Hf O O Hf Hf Hf O O Hf Hf O O O Hf Hf O O O O O O O Hf O Hf Hf Hf O O O O O O O Hf O O Hf O O Hf O Hf O O O Hf Hf O Hf O O O O O O O O Hf Hf O O O O O O O Nb O Nb O Mo Nb O O O O O Mo O O O O Nb O Nb Nb O O O", "tags": "10011101101011011000001010011010111000100000101001110010001011000011011122122111111212222111221121222212211112121222111122112111111121211222212111111111111111111111111111111", "positions_angstrom": [[8.865, 8.661, 12.992], [8.244, 7.063, 5.125], [1.873, 1.411, 6.944], [9.774, 3.675, 19.733], [4.829, 8.128, 10.236], [2.725, 6.335, 10.014], [1.326, 9.439, 7.213], [6.892, 5.628, 10.798], [9.532, 2.606, 9.498], [7.905, 9.722, 8.421], [6.651, 1.881, 12.257], [9.821, 8.393, 6.403], [4.568, 9.294, 14.54], [0.877, 2.048, 13.182], [4.308, 3.884, 6.334], [2.222, 1.316, 11.148], [5.782, 3.001, 9.884], [9.495, 9.501, 8.75], [7.973, 9.884, 5.21], [5.726, 4.216, 5.61], [7.394, 2.097, 5.478], [3.8, 10.243, 7.439], [6.396, 9.122, 12.154], [7.485, 3.846, 7.527], [7.403, 5.874, 9.282], [7.238, 3.66, 5.914], [0.405, 1.994, 6.694], [10.461, 2.182, 10.723], [7.412, 4.219, 11.401], [1.698, 5.361, 7.68], [5.735, 9.394, 10.694], [2.68, 9.256, 8.061], [3.403, 3.793, 10.554], [3.127, 10.45, 10.912], [8.104, 2.005, 9.989], [7.784, 0.582, 7.54], [1.443, 4.853, 6.15], [3.001, 4.612, 5.639], [9.603, 8.243, 16.611], [8.394, 4.509, 5.135], [8.338, 4.94, 8.385], [3.43, 1.327, 7.334], [1.965, 6.646, 8.619], [0.536, 7.417, 8.676], [7.438, 8.01, 12.726], [4.382, 4.26, 7.937], [9.394, 4.206, 9.36], [0.031, 8.687, 7.806], [7.431, 8.528, 7.382], [2.454, 9.722, 9.617], [4.729, 0.169, 10.715], [0.07, 10.283, 11.904], [0.649, 3.451, 6.057], [0.347, 5.81, 5.346], [6.964, 9.697, 9.701], [4.195, 2.248, 6.246], [9.213, 5.822, 5.662], [9.158, 5.789, 7.288], [6.979, 2.725, 10.909], [9.852, 1.128, 5.814], [7.522, 6.795, 11.698], [0.695, 1.237, 11.756], [8.248, 0.815, 5.986], [3.086, 7.684, 8.001], [8.273, 8.459, 5.967], [10.147, 2.132, 8.089], [4.095, 6.77, 10.796], [4.334, 3.331, 9.304], [3.798, 1.894, 8.806], [10.376, 9.187, 13.111], [5.408, 3.961, 14.082], [6.825, 7.456, 14.138], [9.1, 2.035, 22.428], [5.177, 10.872, 23.128], [1.645, 7.407, 20.952], [3.903, 3.73, 24.326], [5.376, 7.193, 22.816], [0.944, 3.373, 15.944], [9.468, 8.82, 21.959], [3.28, 6.13, 20.425], [10.016, 8.321, 19.481], [8.702, 4.992, 22.044], [5.173, 6.584, 20.608], [2.796, 8.755, 24.072], [8.082, 10.682, 18.919], [1.008, 5.406, 22.633], [5.27, 3.659, 22.786], [7.73, 1.993, 23.964], [0.339, 7.402, 22.616], [7.526, 3.074, 16.868], [2.81, 10.512, 20.071], [3.944, 1.341, 16.895], [2.556, 5.408, 23.935], [3.357, 10.71, 24.521], [5.386, 3.121, 20.63], [7.253, 7.675, 21.719], [-0.062, 3.604, 22.892], [9.81, 1.094, 18.584], [5.976, 9.141, 23.617], [6.825, 6.98, 24.313], [3.763, 5.313, 22.29], [6.291, 5.378, 22.409], [6.498, 4.804, 18.854], [8.69, 10.514, 23.926], [1.102, 9.35, 23.163], [6.852, 1.409, 20.295], [0.044, 10.776, 20.377], [2.875, 8.188, 13.573], [9.792, 6.739, 18.2], [7.951, 8.614, 23.487], [3.425, 7.993, 19.166], [9.099, 3.662, 24.445], [5.108, 1.242, 18.695], [1.425, 3.738, 24.498], [1.527, 7.164, 24.377], [1.08, 1.747, 22.957], [1.357, 7.993, 17.758], [8.169, 8.969, 20.175], [7.878, 7.187, 19.18], [3.598, 3.389, 16.337], [10.188, 10.843, 22.364], [3.83, 8.783, 22.414], [0.828, 5.53, 18.38], [7.258, 5.835, 20.496], [6.114, 1.05, 24.703], [3.248, 7.699, 16.928], [7.613, 10.47, 21.452], [0.076, 3.004, 18.447], [3.813, 6.828, 15.01], [1.432, 9.038, 19.591], [3.737, 2.087, 20.154], [2.232, 0.94, 15.733], [7.862, 5.306, 23.811], [2.953, 9.645, 12.276], [6.394, 1.931, 22.399], [2.053, 8.617, 15.514], [6.16, 9.065, 19.487], [6.624, 3.745, 24.294], [9.255, 7.039, 23.823], [3.78, 1.933, 22.45], [3.981, 7.021, 24.335], [1.994, 4.037, 17.826], [2.656, 2.129, 24.096], [0.32, 3.531, 20.915], [2.718, 2.14, 18.372], [9.994, 0.956, 16.434], [3.7, 6.912, 12.332], [5.063, 10.92, 20.911], [2.895, 4.514, 13.803], [0.938, 7.999, 13.105], [0.711, 1.773, 15.193], [3.11, 5.679, 17.059], [4.049, 4.918, 15.269], [3.855, 9.853, 17.453], [7.161, 4.705, 17.196], [2.43, 3.567, 12.189], [5.333, 1.404, 15.439], [1.012, 4.432, 11.847], [9.061, 5.1, 19.474], [3.034, 4.299, 19.672], [5.277, 5.655, 10.718], [5.956, 8.56, 15.37], [0.071, 10.071, 14.483], [5.82, 5.248, 16.138], [0.824, 10.32, 18.035], [5.393, 7.823, 16.898], [5.407, 2.169, 13.738], [8.545, 2.553, 19.793], [4.511, 9.705, 19.332], [0.461, 9.377, 16.366], [7.057, 9.778, 15.734], [8.592, 5.707, 16.824], [3.761, 2.035, 13.092]]}, "run_times": ["melt and quench of 2 cells with the learned potential PET-MAD, 64 runs (173 atoms): 2,499 to 8,274 s each on 4 vCPUs (AMD EPYC, Intel Xeon).", "r²SCAN relaxation, 127 runs (173 atoms): 129 to 1,338 s each on 16 vCPUs (AMD EPYC, Intel Xeon).", "HSE06 single point, 4 runs (173 atoms): 445 to 1,099 s each on 16 vCPUs (AMD EPYC, Intel Xeon)."]}